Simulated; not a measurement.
{"material": "amorphous P₂Si₂O₉ on Si", "family": "amorphous insulators on silicon, germanium and other cubic channels", "design": {"channel": "Si", "host": "P", "guest": "Si", "share": 0.5, "nitrogen": 0}, "what": "one periodic stack of amorphous P₂Si₂O₉ and Si(001), with two interfaces", "formula": "O106P20Si108", "method": "A stack is periodic, with two abrupt interfaces on Si(001), and has no native oxide, interlayer, hydrogen or fixed charge. The insulator has just enough extra anions to take the electrons of the faces' cut bonds. The insulator was melted and quenched between the faces by the learned potential PET-MAD, with every mass set to 25 u, under restraints that keep the channel whole, its back bonds free of anions, the anions apart and the film unpolarised. Then r²SCAN relaxed it for up to about eight steps at one k-point, with the channel's inner planes held, and lined up the two sides by the potentials at their atoms. The insulator's edges are medians over 6 cells of the glass alone, which PET-MAD quenched and r²SCAN relaxed. They are from PBE0 with 1/ε∞ of exact exchange, in one snapshot of PET-MAD's zero-point and 300 K vibrations. The channel's edges are HSE06's at r²SCAN's lattice, with the valence edge raised as spin–orbit coupling raises r²SCAN's. The code is our DFT code, but for the channel's lattice and spin–orbit shift and the glass's ε∞, which are VASP's.", "check_against_measurements": {"summary": "This method failed its check, against internal photoemission from one group on 12 channels and photoemission from seven groups on silicon. Between channels, a change in the insulator's conduction edge over the channel's valence edge was 0.68 eV off (root mean square), where 0.5 was allowed and predicting no change gives 0.70. A change of insulator was 0.69 eV off for electrons, against 0.64, and 0.87 for holes, against 0.92. Without silica, both were about twice as far off as predicting no change. Against internal photoemission, the conduction edges of insulators other than silica lay 0.5 eV too low on silicon, on average, and 0.5 eV too high on germanium. Barriers for holes were 0.7 eV too high on average, and Al₂O₃'s and HfO₂'s on silicon 0.9 to 2.3 eV too high. Nine of the alloy channels weren't compared, SiGe among them. The channel's gap, which the barrier for electrons subtracts, is unchecked, as are the density, the permittivity and the bonds.", "properties": {}}, "caveats": ["The potential feels no long-range field, and it sets where the ions near the interface end up, and so the interface's dipole. Melting eight pairs again in r²SCAN moved their mean barriers by up to 0.7 eV, and the standard errors leave that out.", "A stack has a gap if r²SCAN gives it over 0.3 eV at its one k-point. The others are averaged in, and the mean is unsound if they are the majority.", "By our own rule, a cell is partly crystallised if its cations' strongest Bragg peak is over half a perfect crystal's. Glassy ones have 0.15 to 0.4 of it, and some lie between.", "The hybrid's gaps of these glasses can miss those of real films by about 2 eV either way. Silica's is 9.9 eV against a measured 8.9 (Afanas'ev and Stesmans, 2000)."], "against_photoemission": "This very pair wasn't compared. In the check's Si₀.₆Hf₀.₄O₂ on Si, the insulator's conduction edge over the channel's valence edge is 0.28 eV above one group's measured value, and the barrier for holes is 1.22 eV above one group's measured value. In the check's SiO₂ on Si, the insulator's conduction edge over the channel's valence edge is 0.11 eV below the median of 3 series of measurements (whose values span 0.2 eV), and the barrier for holes is 1.13 eV above the median of 5 series of measurements (whose values span 0.5 eV). This design may miss by another amount.", "this_stack": {"electron_barrier_ev": 3.062, "hole_barrier_ev": 5.021, "r2scan_gap_at_one_k_point_ev": 1.108}, "mean_of_all_stacks": {"electron_barrier_ev": 2.805, "hole_barrier_ev": 5.279, "percent_with_a_gap": 60.0}, "partly_crystallised": false, "strongest_bragg_peak_of_the_cations": 0.268, "mean_atom_of_the_channel_faces": {"bonds_to_insulator_anions": 2.125, "bonds_to_insulator_cations": 0.0, "bonds_along_the_face": 0.0, "share_with_under_four_bonds": 0.0}, "largest_force_left_ev_angstrom": 0.148, "quench_ps": 13.8, "structure_from_learned_potential": {"lattice_angstrom": [[10.88, 0.0, 0.0], [0.0, 10.88, 0.0], [0.0, 0.0, 33.869]], "sites_fractional": [["Si", 0.0086, 0.002, 0.4121], ["Si", 0.2658, 0.2757, 0.4063], ["Si", 0.9605, 0.4789, 0.3971], ["Si", 0.2617, 0.7858, 0.3965], ["Si", 0.4747, 0.995, 0.4055], ["Si", 0.7659, 0.2658, 0.4037], ["Si", 0.5204, 0.5315, 0.4094], ["Si", 0.7318, 0.7347, 0.4004], ["Si", 0.1182, 0.372, 0.3639], ["Si", 0.3738, 0.1374, 0.3606], ["Si", 0.1104, 0.8822, 0.3599], ["Si", 0.3753, 0.6291, 0.365], ["Si", 0.6174, 0.3766, 0.3663], ["Si", 0.8753, 0.1197, 0.3644], ["Si", 0.622, 0.887, 0.364], ["Si", 0.8648, 0.6256, 0.3581], ["Si", 0.9985, 0.245, 0.3225], ["Si", 0.2463, 0.0058, 0.3218], ["Si", 0.9969, 0.7487, 0.3204], ["Si", 0.2491, 0.4998, 0.3242], ["Si", 0.5025, 0.2539, 0.3217], ["Si", 0.7505, 0.0016, 0.3223], ["Si", 0.5024, 0.7515, 0.3229], ["Si", 0.7406, 0.4948, 0.3212], ["Si", 0.125, 0.125, 0.2811], ["Si", 0.375, 0.375, 0.2811], ["Si", 0.125, 0.625, 0.2811], ["Si", 0.375, 0.875, 0.2811], ["Si", 0.625, 0.125, 0.2811], ["Si", 0.875, 0.375, 0.2811], ["Si", 0.625, 0.625, 0.2811], ["Si", 0.875, 0.875, 0.2811], ["Si", 0.0, 0.0, 0.2409], ["Si", 0.25, 0.25, 0.2409], ["Si", 0.0, 0.5, 0.2409], ["Si", 0.25, 0.75, 0.2409], ["Si", 0.5, 0.0, 0.2409], ["Si", 0.75, 0.25, 0.2409], ["Si", 0.5, 0.5, 0.2409], ["Si", 0.75, 0.75, 0.2409], ["Si", 0.125, 0.375, 0.2008], ["Si", 0.375, 0.125, 0.2008], ["Si", 0.125, 0.875, 0.2008], ["Si", 0.375, 0.625, 0.2008], ["Si", 0.625, 0.375, 0.2008], ["Si", 0.875, 0.125, 0.2008], ["Si", 0.625, 0.875, 0.2008], ["Si", 0.875, 0.625, 0.2008], ["Si", 0.0, 0.25, 0.1606], ["Si", 0.25, 0.0, 0.1606], ["Si", 0.0, 0.75, 0.1606], ["Si", 0.25, 0.5, 0.1606], ["Si", 0.5, 0.25, 0.1606], ["Si", 0.75, 0.0, 0.1606], ["Si", 0.5, 0.75, 0.1606], ["Si", 0.75, 0.5, 0.1606], ["Si", 0.125, 0.125, 0.1205], ["Si", 0.375, 0.375, 0.1205], ["Si", 0.125, 0.625, 0.1205], ["Si", 0.375, 0.875, 0.1205], ["Si", 0.625, 0.125, 0.1205], ["Si", 0.875, 0.375, 0.1205], ["Si", 0.625, 0.625, 0.1205], ["Si", 0.875, 0.875, 0.1205], ["Si", 0.9991, 0.9998, 0.0796], ["Si", 0.2529, 0.2459, 0.0817], ["Si", 0.9929, 0.5068, 0.0821], ["Si", 0.2576, 0.7446, 0.0822], ["Si", 0.4989, 0.0013, 0.0805], ["Si", 0.7548, 0.2454, 0.0798], ["Si", 0.5051, 0.4985, 0.0796], ["Si", 0.7491, 0.7516, 0.0783], ["Si", 0.1181, 0.3717, 0.0484], ["Si", 0.38, 0.1304, 0.0397], ["Si", 0.1399, 0.8788, 0.0445], ["Si", 0.3789, 0.6217, 0.0399], ["Si", 0.6359, 0.3762, 0.0402], ["Si", 0.8748, 0.1185, 0.0367], ["Si", 0.619, 0.8757, 0.0391], ["Si", 0.879, 0.6325, 0.0372], ["Si", 0.9915, 0.27, 0.0034], ["Si", 0.2742, 0.9849, 0.0017], ["Si", 0.0514, 0.7285, 0.0059], ["Si", 0.2286, 0.5012, 0.009], ["Si", 0.5246, 0.2384, 0.001], ["Si", 0.7173, 0.019, 0.9981], ["Si", 0.4735, 0.7719, 0.9995], ["Si", 0.7852, 0.4753, 0.0001], ["O", 0.2478, 0.1709, 0.4406], ["Si", 0.8147, 0.9482, 0.6247], ["P", 0.162, 0.1781, 0.673], ["O", 0.132, 0.6892, 0.8423], ["P", 0.484, 0.9458, 0.4896], ["O", 0.7007, 0.4932, 0.5055], ["O", 0.5369, 0.1326, 0.7873], ["O", 0.673, 0.9061, 0.6321], ["O", 0.7941, 0.9616, 0.807], ["O", 0.5438, 0.3019, 0.4908], ["O", 0.0813, 0.7974, 0.962], ["O", 0.9366, 0.4619, 0.686], ["O", 0.2247, 0.9588, 0.7459], ["O", 0.8016, 0.5313, 0.881], ["Si", 0.8835, 0.4558, 0.85], ["O", 0.7993, 0.0968, 0.7472], ["O", 0.2351, 0.339, 0.8379], ["O", 0.077, 0.3332, 0.4766], ["Si", 0.947, 0.3254, 0.7047], ["O", 0.8632, 0.378, 0.4158], ["O", 0.7931, 0.743, 0.4471], ["O", 0.0498, 0.8529, 0.7169], ["Si", 0.2226, 0.0494, 0.4659], ["O", 0.9135, 0.3409, 0.7511], ["O", 0.5031, 0.5087, 0.4575], ["O", 0.3774, 0.3593, 0.585], ["O", 0.5332, 0.712, 0.9597], ["O", 0.1003, 0.1135, 0.9001], ["P", 0.8004, 0.4156, 0.7689], ["O", 0.3344, 0.5916, 0.5834], ["P", 0.0432, 0.2654, 0.6006], ["O", 0.1651, 0.5556, 0.4896], ["O", 0.4097, 0.1783, 0.8548], ["O", 0.7463, 0.9541, 0.955], ["O", 0.8784, 0.6925, 0.6925], ["O", 0.7156, 0.5392, 0.6616], ["O", 0.8114, 0.1269, 0.906], ["Si", 0.671, 0.4628, 0.6233], ["Si", 0.824, 0.5564, 0.6937], ["Si", 0.7818, 0.8077, 0.5554], ["O", 0.8304, 0.8691, 0.5092], ["P", 0.8399, 0.8569, 0.8355], ["O", 0.2572, 0.1685, 0.5634], ["Si", 0.0987, 0.65, 0.4589], ["O", 0.7767, 0.9013, 0.8753], ["O", 0.2539, 0.4059, 0.9741], ["Si", 0.9083, 0.8329, 0.7021], ["O", 0.0654, 0.2211, 0.9648], ["O", 0.7547, 0.2454, 0.5542], ["O", 0.9995, 0.1554, 0.4353], ["O", 0.8184, 0.0992, 0.6199], ["O", 0.415, 0.9433, 0.7857], ["P", 0.0448, 0.8214, 0.9199], ["Si", 0.8091, 0.2337, 0.6383], ["Si", 0.5607, 0.4485, 0.4971], ["O", 0.2904, 0.2037, 0.667], ["O", 0.6645, 0.7363, 0.5816], ["O", 0.2061, 0.7205, 0.4367], ["O", 0.9057, 0.4162, 0.5345], ["O", 0.6277, 0.6342, 0.4099], ["O", 0.3964, 0.7121, 0.8991], ["Si", 0.1229, 0.839, 0.8449], ["Si", 0.5318, 0.2143, 0.8269], ["O", 0.1282, 0.6056, 0.9968], ["O", 0.7724, 0.5206, 0.7379], ["O", 0.6899, 0.3422, 0.9104], ["Si", 0.7555, 0.2422, 0.8813], ["P", 0.359, 0.3184, 0.8525], ["O", 0.3919, 0.3836, 0.8923], ["O", 0.0052, 0.7537, 0.4786], ["O", 0.8518, 0.2332, 0.6837], ["O", 0.6226, 0.1307, 0.9881], ["Si", 0.3578, 0.3733, 0.9401], ["O", 0.4675, 0.8751, 0.5983], ["O", 0.2477, 0.8658, 0.6747], ["O", 0.9288, 0.3235, 0.619], ["O", 0.9048, 0.9347, 0.4427], ["O", 0.3501, 0.9027, 0.4066], ["O", 0.9937, 0.7001, 0.9008], ["O", 0.4149, 0.5248, 0.9477], ["O", 0.5296, 0.9175, 0.4469], ["Si", 0.815, 0.9827, 0.914], ["Si", 0.7009, 0.4915, 0.9133], ["O", 0.7147, 0.2077, 0.4461], ["O", 0.75, 0.494, 0.585], ["O", 0.0111, 0.5617, 0.434], ["O", 0.6793, 0.9327, 0.5598], ["P", 0.4297, 0.5004, 0.5795], ["O", 0.1872, 0.568, 0.9073], ["O", 0.2954, 0.7432, 0.7684], ["O", 0.529, 0.4949, 0.6127], ["O", 0.3724, 0.8786, 0.9879], ["O", 0.0227, 0.5, 0.8599], ["O", 0.559, 0.0685, 0.4995], ["O", 0.8773, 0.866, 0.5896], ["O", 0.0885, 0.166, 0.6294], ["O", 0.6228, 0.9408, 0.7595], ["P", 0.5984, 0.8648, 0.5927], ["O", 0.8888, 0.3711, 0.9892], ["O", 0.8872, 0.9232, 0.6659], ["O", 0.2737, 0.2362, 0.9311], ["O", 0.4979, 0.1362, 0.4292], ["O", 0.4736, 0.3033, 0.962], ["Si", 0.5815, 0.1787, 0.4665], ["O", 0.9825, 0.8887, 0.8389], ["P", 0.0971, 0.6039, 0.8781], ["O", 0.3415, 0.9936, 0.4868], ["O", 0.8243, 0.8622, 0.7413], ["O", 0.8629, 0.4866, 0.8038], ["P", 0.1692, 0.9221, 0.7037], ["O", 0.4923, 0.4907, 0.538], ["O", 0.2174, 0.9076, 0.8166], ["O", 0.1142, 0.0563, 0.6924], ["P", 0.2674, 0.301, 0.5632], ["O", 0.8668, 0.3111, 0.8586], ["P", 0.5034, 0.027, 0.7587], ["O", 0.1458, 0.3577, 0.5891], ["O", 0.9923, 0.2128, 0.561], ["Si", 0.205, 0.4159, 0.4807], ["O", 0.1321, 0.964, 0.4407], ["O", 0.9511, 0.924, 0.9226], ["P", 0.1607, 0.1553, 0.936], ["P", 0.0294, 0.2006, 0.4762], ["O", 0.6883, 0.3165, 0.6332], ["O", 0.695, 0.3421, 0.7807], ["Si", 0.7938, 0.5278, 0.5414], ["O", 0.4757, 0.3554, 0.8247], ["O", 0.0872, 0.2775, 0.6962], ["P", 0.2909, 0.873, 0.7773], ["O", 0.1502, 0.8633, 0.8928], ["O", 0.5839, 0.5754, 0.902], ["O", 0.2639, 0.3671, 0.5223], ["O", 0.2816, 0.3933, 0.4404], ["P", 0.764, 0.9762, 0.7609], ["O", 0.7377, 0.5282, 0.958], ["O", 0.8146, 0.7307, 0.8248], ["P", 0.4704, 0.6333, 0.9243], ["O", 0.6558, 0.1879, 0.8511], ["O", 0.8406, 0.6668, 0.5401], ["O", 0.458, 0.0592, 0.7201], ["O", 0.4923, 0.8413, 0.5158], ["O", 0.9027, 0.2099, 0.498], ["P", 0.8744, 0.277, 0.5385], ["O", 0.2038, 0.0413, 0.9631], ["O", 0.1174, 0.1128, 0.4981], ["P", 0.8829, 0.8239, 0.4705]]}, "structure_after_r2scan": {"lattice_angstrom": [[10.88, 0.0, 0.0], [0.0, 10.88, 0.0], [0.0, 0.0, 33.869]], "sites_fractional": [["Si", 0.0151, 0.9984, 0.4089], ["Si", 0.2721, 0.2709, 0.4035], ["Si", 0.969, 0.4758, 0.3951], ["Si", 0.2717, 0.7829, 0.3953], ["Si", 0.4837, 0.9939, 0.4024], ["Si", 0.774, 0.2655, 0.4025], ["Si", 0.5272, 0.5283, 0.406], ["Si", 0.7386, 0.7293, 0.398], ["Si", 0.1227, 0.3668, 0.3625], ["Si", 0.3816, 0.1336, 0.359], ["Si", 0.117, 0.8765, 0.3595], ["Si", 0.3805, 0.626, 0.3636], ["Si", 0.623, 0.3729, 0.3656], ["Si", 0.8797, 0.1171, 0.3641], ["Si", 0.6293, 0.8846, 0.3632], ["Si", 0.8715, 0.6218, 0.3566], ["Si", 0.9986, 0.2441, 0.3216], ["Si", 0.2472, 0.0058, 0.3212], ["Si", 0.9991, 0.7496, 0.3196], ["Si", 0.2507, 0.4994, 0.3233], ["Si", 0.5048, 0.255, 0.3205], ["Si", 0.7529, 0.0022, 0.3215], ["Si", 0.5053, 0.7518, 0.3223], ["Si", 0.7422, 0.4946, 0.3205], ["Si", 0.125, 0.125, 0.2811], ["Si", 0.375, 0.375, 0.2811], ["Si", 0.125, 0.625, 0.2811], ["Si", 0.375, 0.875, 0.2811], ["Si", 0.625, 0.125, 0.2811], ["Si", 0.875, 0.375, 0.2811], ["Si", 0.625, 0.625, 0.2811], ["Si", 0.875, 0.875, 0.2811], ["Si", 0.0, 0.0, 0.2409], ["Si", 0.25, 0.25, 0.2409], ["Si", 0.0, 0.5, 0.2409], ["Si", 0.25, 0.75, 0.2409], ["Si", 0.5, 0.0, 0.2409], ["Si", 0.75, 0.25, 0.2409], ["Si", 0.5, 0.5, 0.2409], ["Si", 0.75, 0.75, 0.2409], ["Si", 0.125, 0.375, 0.2008], ["Si", 0.375, 0.125, 0.2008], ["Si", 0.125, 0.875, 0.2008], ["Si", 0.375, 0.625, 0.2008], ["Si", 0.625, 0.375, 0.2008], ["Si", 0.875, 0.125, 0.2008], ["Si", 0.625, 0.875, 0.2008], ["Si", 0.875, 0.625, 0.2008], ["Si", 0.0, 0.25, 0.1606], ["Si", 0.25, 0.0, 0.1606], ["Si", 0.0, 0.75, 0.1606], ["Si", 0.25, 0.5, 0.1606], ["Si", 0.5, 0.25, 0.1606], ["Si", 0.75, 0.0, 0.1606], ["Si", 0.5, 0.75, 0.1606], ["Si", 0.75, 0.5, 0.1606], ["Si", 0.125, 0.125, 0.1205], ["Si", 0.375, 0.375, 0.1205], ["Si", 0.125, 0.625, 0.1205], ["Si", 0.375, 0.875, 0.1205], ["Si", 0.625, 0.125, 0.1205], ["Si", 0.875, 0.375, 0.1205], ["Si", 0.625, 0.625, 0.1205], ["Si", 0.875, 0.875, 0.1205], ["Si", 0.9984, 0.0002, 0.0794], ["Si", 0.2519, 0.2469, 0.0811], ["Si", 0.9943, 0.5045, 0.082], ["Si", 0.2576, 0.7443, 0.0821], ["Si", 0.4991, 0.0014, 0.0798], ["Si", 0.7549, 0.2453, 0.0793], ["Si", 0.505, 0.4988, 0.0792], ["Si", 0.7484, 0.7516, 0.0782], ["Si", 0.1177, 0.3716, 0.0465], ["Si", 0.3783, 0.1305, 0.0387], ["Si", 0.1382, 0.878, 0.0446], ["Si", 0.3774, 0.6209, 0.0391], ["Si", 0.6356, 0.3761, 0.0393], ["Si", 0.8747, 0.118, 0.0351], ["Si", 0.6192, 0.8754, 0.0375], ["Si", 0.8766, 0.6281, 0.0376], ["Si", 0.9907, 0.2699, 0.0017], ["Si", 0.2713, 0.9835, 0.0015], ["Si", 0.0473, 0.725, 0.0078], ["Si", 0.2258, 0.5039, 0.007], ["Si", 0.5244, 0.2387, 0.0003], ["Si", 0.7151, 0.0206, 0.996], ["Si", 0.4695, 0.7735, 0.9991], ["Si", 0.7851, 0.4731, 0.9985], ["O", 0.2573, 0.1643, 0.4374], ["Si", 0.8228, 0.9459, 0.6213], ["P", 0.1582, 0.1778, 0.6746], ["O", 0.1412, 0.7036, 0.8441], ["P", 0.4929, 0.9419, 0.4867], ["O", 0.7079, 0.4891, 0.5023], ["O", 0.529, 0.1677, 0.7782], ["O", 0.681, 0.9035, 0.6279], ["O", 0.827, 0.9774, 0.8018], ["O", 0.5511, 0.298, 0.4887], ["O", 0.0453, 0.8035, 0.9644], ["O", 0.9325, 0.463, 0.6851], ["O", 0.2112, 0.9678, 0.7511], ["O", 0.7965, 0.5423, 0.8785], ["Si", 0.8782, 0.4698, 0.847], ["O", 0.7886, 0.106, 0.7419], ["O", 0.244, 0.365, 0.832], ["O", 0.0835, 0.3299, 0.4734], ["Si", 0.9388, 0.3261, 0.7037], ["O", 0.8707, 0.3779, 0.415], ["O", 0.8025, 0.7376, 0.4446], ["O", 0.0384, 0.8586, 0.7202], ["Si", 0.2313, 0.0438, 0.4631], ["O", 0.8989, 0.3411, 0.7496], ["O", 0.5084, 0.5033, 0.4542], ["O", 0.3864, 0.3544, 0.5815], ["O", 0.5278, 0.7164, 0.9582], ["O", 0.1092, 0.1158, 0.8981], ["P", 0.7887, 0.42, 0.7672], ["O", 0.3342, 0.5837, 0.5787], ["P", 0.0498, 0.2624, 0.5994], ["O", 0.1746, 0.5503, 0.4882], ["O", 0.4135, 0.1977, 0.8459], ["O", 0.7427, 0.9611, 0.9512], ["O", 0.8734, 0.6939, 0.6928], ["O", 0.718, 0.5411, 0.6571], ["O", 0.808, 0.1365, 0.9014], ["Si", 0.6753, 0.463, 0.6188], ["Si", 0.8189, 0.5576, 0.6915], ["Si", 0.793, 0.8036, 0.5517], ["O", 0.8417, 0.8644, 0.5063], ["P", 0.8555, 0.8719, 0.8329], ["O", 0.2667, 0.1612, 0.5633], ["Si", 0.1116, 0.6464, 0.457], ["O", 0.7797, 0.9152, 0.87], ["O", 0.2494, 0.4104, 0.9712], ["Si", 0.9015, 0.8357, 0.7013], ["O", 0.0636, 0.2227, 0.9621], ["O", 0.7636, 0.2388, 0.5513], ["O", 0.0086, 0.1512, 0.4327], ["O", 0.8265, 0.0974, 0.6171], ["O", 0.4102, 0.9792, 0.7878], ["P", 0.0351, 0.828, 0.9213], ["Si", 0.8122, 0.2331, 0.6345], ["Si", 0.5677, 0.4448, 0.4935], ["O", 0.2872, 0.2041, 0.6712], ["O", 0.6757, 0.7316, 0.5782], ["O", 0.221, 0.7183, 0.4364], ["O", 0.9135, 0.4102, 0.5314], ["O", 0.6324, 0.6328, 0.409], ["O", 0.3881, 0.7114, 0.8979], ["Si", 0.1339, 0.8521, 0.85], ["Si", 0.5389, 0.2422, 0.8201], ["O", 0.131, 0.612, 0.9928], ["O", 0.7582, 0.5173, 0.7342], ["O", 0.6842, 0.3502, 0.9053], ["Si", 0.7534, 0.2521, 0.8769], ["P", 0.3637, 0.3371, 0.8489], ["O", 0.3865, 0.3848, 0.8913], ["O", 0.0148, 0.7492, 0.4756], ["O", 0.8481, 0.2352, 0.6804], ["O", 0.6203, 0.1318, 0.9853], ["Si", 0.3576, 0.3729, 0.9396], ["O", 0.4767, 0.8676, 0.594], ["O", 0.2452, 0.8614, 0.6825], ["O", 0.9349, 0.323, 0.6165], ["O", 0.9118, 0.9309, 0.44], ["O", 0.3568, 0.9025, 0.4046], ["O", 0.9886, 0.7098, 0.899], ["O", 0.4149, 0.5256, 0.9461], ["O", 0.5374, 0.915, 0.4441], ["Si", 0.8118, 0.9929, 0.9107], ["Si", 0.6971, 0.4986, 0.9113], ["O", 0.7251, 0.2069, 0.4452], ["O", 0.7574, 0.4907, 0.5811], ["O", 0.0276, 0.5588, 0.4307], ["O", 0.688, 0.9272, 0.5557], ["P", 0.4336, 0.4968, 0.5751], ["O", 0.1737, 0.5645, 0.9067], ["O", 0.3152, 0.7654, 0.7719], ["O", 0.5339, 0.4964, 0.6079], ["O", 0.368, 0.8783, 0.9859], ["O", 0.0161, 0.5217, 0.8533], ["O", 0.5671, 0.0645, 0.497], ["O", 0.8867, 0.8646, 0.5862], ["O", 0.0928, 0.1652, 0.6296], ["O", 0.624, 0.9594, 0.7695], ["P", 0.608, 0.8593, 0.5884], ["O", 0.8893, 0.3708, 0.986], ["O", 0.8938, 0.9188, 0.6627], ["O", 0.2798, 0.2312, 0.9326], ["O", 0.5095, 0.1335, 0.4268], ["O", 0.4758, 0.308, 0.9614], ["Si", 0.5908, 0.1753, 0.4644], ["O", 0.9956, 0.9027, 0.8406], ["P", 0.0927, 0.6134, 0.877], ["O", 0.3503, 0.9901, 0.4845], ["O", 0.804, 0.8716, 0.7363], ["O", 0.8517, 0.4963, 0.8004], ["P", 0.1621, 0.9241, 0.7087], ["O", 0.4962, 0.4885, 0.5338], ["O", 0.2294, 0.9217, 0.8222], ["O", 0.1096, 0.0549, 0.6931], ["P", 0.2748, 0.2936, 0.5612], ["O", 0.8655, 0.3241, 0.855], ["P", 0.5061, 0.0423, 0.7583], ["O", 0.1543, 0.352, 0.5875], ["O", 0.0008, 0.2075, 0.5599], ["Si", 0.2122, 0.4108, 0.4783], ["O", 0.1381, 0.9598, 0.4387], ["O", 0.9491, 0.937, 0.9182], ["P", 0.163, 0.1546, 0.9356], ["P", 0.04, 0.196, 0.4734], ["O", 0.6927, 0.3165, 0.628], ["O", 0.683, 0.3488, 0.7805], ["Si", 0.8025, 0.5232, 0.5376], ["O", 0.4843, 0.3837, 0.8243], ["O", 0.0788, 0.2757, 0.6967], ["P", 0.2957, 0.893, 0.7817], ["O", 0.1527, 0.8656, 0.8986], ["O", 0.5809, 0.5837, 0.9005], ["O", 0.2679, 0.3553, 0.5198], ["O", 0.2892, 0.3876, 0.4382], ["P", 0.7634, 0.9879, 0.7597], ["O", 0.7372, 0.5274, 0.9562], ["O", 0.8317, 0.7473, 0.8197], ["P", 0.4658, 0.6367, 0.9235], ["O", 0.6583, 0.1985, 0.8446], ["O", 0.8512, 0.6617, 0.5366], ["O", 0.4726, 0.0428, 0.7171], ["O", 0.5026, 0.8365, 0.5126], ["O", 0.9149, 0.2024, 0.4962], ["P", 0.8835, 0.2707, 0.536], ["O", 0.1975, 0.0388, 0.9629], ["O", 0.1287, 0.1105, 0.4956], ["P", 0.893, 0.8193, 0.4672]]}, "definitions": "The barrier for holes is the channel's valence edge less the insulator's, and that for electrons is the insulator's conduction edge less the channel's. By our own rule, the glass's valence edge passes over one filled level for every 20 anions, which in oxides usually puts it 0.2 to 0.7 eV under the highest, and with nitrogen can put it further. Its conduction edge passes over up to as many empty levels that are spread over fewer than ten atoms.", "run_times": ["r²SCAN and HSE06 on the channel's crystal in our DFT code (8 atoms): 26 s on 16 vCPUs (Intel Xeon).", "melt, quench and vibrations of the glass with PET-MAD, 6 runs (117 atoms): 1,514 to 3,008 s each on 4 vCPUs (AMD EPYC, Intel Xeon).", "r²SCAN relaxation of the glass in our DFT code, 6 runs (117 atoms): 183 to 1,057 s each on 16 vCPUs (AMD EPYC).", "levels of the glass in our DFT code, once with HSE06 and twice with dielectric-dependent PBE0, 6 runs (117 atoms): 254 to 480 s each on 16 vCPUs (AMD EPYC).", "melt and quench of the insulator on the channel with PET-MAD, 10 runs (234 atoms): 534 to 1,705 s each on 16 vCPUs (AMD EPYC, Intel Xeon).", "r²SCAN relaxation of the stack in our DFT code, 10 runs (234 atoms): 142 to 452 s each on 16 vCPUs (AMD EPYC, Intel Xeon)."]}